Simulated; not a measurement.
{"series": "Wet etching by HF, with 3 further water molecules: Si(OH)₂ in a ring of NH and SiH₂", "what_changes": "the ring's size", "about": "These values are gathered from the members' own records, and the series may have further members that aren't given here. A pair of members is compared in the methods that have both. The methods disagree on it if two put it in opposite orders, each by more than any stated margin, and it's otherwise too close to tell if one is within that margin. Signs are counted likewise. A percentage is null where the mean size is within the margin. Agreement between methods doesn't show that they're right.", "quantities": [{"quantity": "the free-energy barrier at 25 °C, in kJ/mol, as the largest rise from the separate reactants, their complex or an intermediate", "methods_and_checks": ["Each cluster is a free molecule, whose name gives the bond that breaks after a dash, or as atoms 1 and 2 of its SMILES, and one step's rate isn't a film's etch rate. The functionals' values are def2-TZVPD single points by PySCF 2.15.1, in SMD water unless another continuum is named, on B3LYP-D4's structures, which a learned potential proposed, and with B3LYP-D4's vibrations. Any CCSD(T) is Psi4 1.11's DLPNO, with MP2's correction to the basis limit and ωB97M-V's solvation. The separate reactants are the cluster alone, and the etchant with its waters, each at 1 mol/L but for water, which is pure. Every method's barrier is along the path whose top is the lowest found by ωB97M-V, though it may start from a minimum beside that path, and every method's highest free energy is on that same path, which needn't be the lowest by the other methods. These calculations missed their check against measurements. ωB97M-V's barriers are 13 kJ/mol (17%) off on average for molecules in water, and order 49 of 53 clearly different pairs rightly, but its differences are about as far off as the measured ones are large. Against films' etch rates it's 27 kJ/mol (30%) off for Si, Ge and their compounds, and 44 (54%) too low for metals' oxides. It orders only 24 of 35 clear pairs of films rightly, and wrongly makes nitride faster than silica in dilute HF, and Ge slower than Si in H₂O₂."], "members": [{"member": "Si(OH)₂–NH in the ring Si(OH)₂NH(SiH₂NH)", "note": "Direct.", "ωB97M-V": 20.8, "r²SCAN-D4": 18.7, "LC-ωPBE-D3(BJ)": 24.9, "CCSD(T)": 28.6, "ωB97M-V in C-PCM": 26.3}, {"member": "Si(OH)₂–NH in the ring Si(OH)₂NH(SiH₂NH)₂", "note": "Associative.", "ωB97M-V": 39.3, "PBE0-D3(BJ)": 44.6, "r²SCAN-D4": 36.0, "LC-ωPBE-D3(BJ)": 41.4, "ωB97M-V in C-PCM": 44.8}, {"member": "Si(OH)₂–NH in the ring Si(OH)₂NH(SiH₂NH)₃", "note": "Associative.", "ωB97M-V": 45.0, "PBE0-D3(BJ)": 50.1, "r²SCAN-D4": 42.0, "LC-ωPBE-D3(BJ)": 46.1, "ωB97M-V in C-PCM": 52.2}]}, {"quantity": "the path's highest free energy above the separate reactants at 25 °C, in kJ/mol", "methods_and_checks": ["Each cluster is a free molecule, whose name gives the bond that breaks after a dash, or as atoms 1 and 2 of its SMILES, and one step's rate isn't a film's etch rate. The functionals' values are def2-TZVPD single points by PySCF 2.15.1, in SMD water unless another continuum is named, on B3LYP-D4's structures, which a learned potential proposed, and with B3LYP-D4's vibrations. Any CCSD(T) is Psi4 1.11's DLPNO, with MP2's correction to the basis limit and ωB97M-V's solvation. The separate reactants are the cluster alone, and the etchant with its waters, each at 1 mol/L but for water, which is pure. Every method's barrier is along the path whose top is the lowest found by ωB97M-V, though it may start from a minimum beside that path, and every method's highest free energy is on that same path, which needn't be the lowest by the other methods. These calculations missed their check against measurements. ωB97M-V's barriers are 13 kJ/mol (17%) off on average for molecules in water, and order 49 of 53 clearly different pairs rightly, but its differences are about as far off as the measured ones are large. Against films' etch rates it's 27 kJ/mol (30%) off for Si, Ge and their compounds, and 44 (54%) too low for metals' oxides. It orders only 24 of 35 clear pairs of films rightly, and wrongly makes nitride faster than silica in dilute HF, and Ge slower than Si in H₂O₂."], "members": [{"member": "Si(OH)₂–NH in the ring Si(OH)₂NH(SiH₂NH)", "ωB97M-V": 20.8, "r²SCAN-D4": 18.3, "LC-ωPBE-D3(BJ)": 24.9, "CCSD(T)": 28.6, "ωB97M-V in C-PCM": 26.3}, {"member": "Si(OH)₂–NH in the ring Si(OH)₂NH(SiH₂NH)₂", "ωB97M-V": 39.3, "PBE0-D3(BJ)": 44.6, "r²SCAN-D4": 36.0, "LC-ωPBE-D3(BJ)": 41.4, "ωB97M-V in C-PCM": 44.8}, {"member": "Si(OH)₂–NH in the ring Si(OH)₂NH(SiH₂NH)₃", "ωB97M-V": 45.0, "PBE0-D3(BJ)": 50.1, "r²SCAN-D4": 42.0, "LC-ωPBE-D3(BJ)": 46.1, "ωB97M-V in C-PCM": 52.2}]}, {"quantity": "the free energy of the whole reaction with the neutral reagent, between separate molecules with no explicit water at 25 °C, in kJ/mol", "methods_and_checks": ["Each cluster is a free molecule, whose name gives the bond that breaks after a dash, or as atoms 1 and 2 of its SMILES, and one step's rate isn't a film's etch rate. The functionals' values are def2-TZVPD single points by PySCF 2.15.1, in SMD water unless another continuum is named, on B3LYP-D4's structures, which a learned potential proposed, and with B3LYP-D4's vibrations. Any CCSD(T) is Psi4 1.11's DLPNO, with MP2's correction to the basis limit and ωB97M-V's solvation. The separate reactants are the cluster alone, and the etchant with its waters, each at 1 mol/L but for water, which is pure.", "Against eight measured equilibria, ωB97M-V's net reactions are 28 kJ/mol (109%) too favourable for the four in which HF replaces a borate's OH, and 6 (47%) off on average for the rest.", "Against the NBS tables (Wagman et al., J. Phys. Chem. Ref. Data 11, Suppl. 2, 1982), ωB97M-V in SMD hydrates a lone HF 14 kJ/mol (43%) too weakly, and a water 4 kJ/mol (16%) too strongly, which by itself makes the side with HF too high."], "members": [{"member": "Si(OH)₂–NH in the ring Si(OH)₂NH(SiH₂NH)", "ωB97M-V": -127.4, "PBE0-D3(BJ)": -125.9, "r²SCAN-D4": -137.2, "LC-ωPBE-D3(BJ)": -123.4, "CCSD(T)": -127.2, "ωB97M-V in C-PCM": -127.4}, {"member": "Si(OH)₂–NH in the ring Si(OH)₂NH(SiH₂NH)₂", "ωB97M-V": -70.0, "PBE0-D3(BJ)": -71.3, "r²SCAN-D4": -80.2, "LC-ωPBE-D3(BJ)": -65.5, "CCSD(T)": -67.3, "ωB97M-V in C-PCM": -71.4}, {"member": "Si(OH)₂–NH in the ring Si(OH)₂NH(SiH₂NH)₃", "ωB97M-V": -56.0, "PBE0-D3(BJ)": -58.2, "r²SCAN-D4": -67.1, "LC-ωPBE-D3(BJ)": -52.2, "CCSD(T)": -54.3, "ωB97M-V in C-PCM": -56.4}], "agreement": {"margin": 4.0, "all methods": {"on_each_member's_sign": {"agree": 3, "disagree": 0}, "on_each_pair's_order": {"agree": 3, "disagree": 0}}, "PBE0-D3(BJ) against ωB97M-V": {"on_each_member's_sign": {"agree": 3, "disagree": 0}, "on_each_pair's_order": {"agree": 3, "disagree": 0}, "mean_difference": -0.667, "mean_absolute_difference_as_percent_of_the_mean_size": 2.0, "mean_absolute_difference_in_changes_between_members_as_percent_of_their_mean_size": 5.2}, "r²SCAN-D4 against ωB97M-V": {"on_each_member's_sign": {"agree": 3, "disagree": 0}, "on_each_pair's_order": {"agree": 3, "disagree": 0}, "mean_difference": -10.4, "mean_absolute_difference_as_percent_of_the_mean_size": 12.3, "mean_absolute_difference_in_changes_between_members_as_percent_of_their_mean_size": 1.8}, "LC-ωPBE-D3(BJ) against ωB97M-V": {"on_each_member's_sign": {"agree": 3, "disagree": 0}, "on_each_pair's_order": {"agree": 3, "disagree": 0}, "mean_difference": 4.1, "mean_absolute_difference_as_percent_of_the_mean_size": 4.9, "mean_absolute_difference_in_changes_between_members_as_percent_of_their_mean_size": 1.0}, "CCSD(T) against ωB97M-V": {"on_each_member's_sign": {"agree": 3, "disagree": 0}, "on_each_pair's_order": {"agree": 3, "disagree": 0}, "mean_difference": 1.53, "mean_absolute_difference_as_percent_of_the_mean_size": 1.8, "mean_absolute_difference_in_changes_between_members_as_percent_of_their_mean_size": 3.5}, "ωB97M-V in C-PCM against ωB97M-V": {"on_each_member's_sign": {"agree": 3, "disagree": 0}, "on_each_pair's_order": {"agree": 3, "disagree": 0}, "mean_difference": -0.6, "mean_absolute_difference_as_percent_of_the_mean_size": 0.7, "mean_absolute_difference_in_changes_between_members_as_percent_of_their_mean_size": 2.0}}}]}